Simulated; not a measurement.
{"material": "amorphous SiO₂/largely crystalline HfO₂ with an oxide layer of 75% Ge and 25% Nb", "family": "dipole layers between amorphous silica and largely crystalline hafnia", "design": {"dopant": "Nb", "codopant": "Ge", "share": 75}, "added_cations_1e14_per_cm2": {"Ge": 5.44, "Nb": 1.81}, "method": "Learned potentials made this structure. NEP89 quenched the two films, and PET-MAD relaxed them, and then, with every mass set to 25 u, melted the middle of the stack at 5000 K, held it at 3200 K for 4.5 ps, cooled it to 1400 K in 9 ps and then to 100 K, and relaxed it. r²SCAN at 500 eV (PAW, Γ point, dipole correction) then relaxed it for up to 12 steps, towards 0.12 eV/Å. Atoms tagged 0 stayed where the potentials put them, and those tagged 2 moved as one body. The undoped stacks' and crystalline oxides' values were calculated beforehand in the DFT code, with the same PAW files. A threshold shift is the vacuum step of a blank, which is the same stack with a layer of HfO₂, less this stack's.", "check_against_measurements": "This method missed its check: for six elements, differences between mean shifts were 0.32 V off, where 0.25 was allowed and predicting no change gives 0.44. That supports a large change's direction, and not its size. The other quantities are unchecked. No measured shift was compared for Ge. No measured shift was compared for Nb.", "limits": "There is no silicon channel, gate metal or fixed charge, and the layer was put at the interface by hand. The potentials have no explicit long-range electrostatics. PET-MAD's energies favour large dipoles more than r²SCAN's do, so it probably exaggerates differences between layers. The slab's free faces can set its gap. The melt's height is fixed by an assumed volume for each oxide, which the added thickness mostly repeats.", "note": "This is one small glass. Its step scatters from glass to glass by 0.6 to 1.2 V, depending on the layer, so only the mean of many is a prediction. A state's shares are as the DFT code divides it among the atoms, and another division would give other shares.", "zero_of_the_shifts": "The blank only adds HfO₂ to HfO₂, which should shift nothing, yet its vacuum step lies 0.26 ± 0.05 V from that of the stack with no layer, for an unknown cause. So the zero of these shifts is unsure by about that much, and those from the blank were mostly more negative than the measured ones. This layer's mean shift is negative from the blank and positive from the stack with no layer, so the calculation doesn't show which way it moves a threshold.", "threshold_shift_of_all_cells_V": {"mean": -0.084, "standard_error": 0.078, "cells": 128, "mean_from_the_stack_with_no_layer": 0.18}, "r2SCAN": {"vacuum_step_hafnia_less_silica_eV": -1.556, "slab_gap_eV": 3.741, "highest_filled_state_shares": {"O": 0.96, "Si": 0.0, "Hf": 0.01, "Ge": 0.02, "Nb": 0.0}, "lowest_empty_state_shares": {"O": 0.33, "Si": 0.01, "Hf": 0.03, "Ge": 0.03, "Nb": 0.6}, "threshold_shift_V": -0.447, "largest_force_left_eV_per_angstrom": 0.1, "dopants": {"Ge": {"effective_coordination_number": 4.34, "oxygen_bond_angstrom": 1.784, "share_of_its_oxygens_on_Si": 0.29, "share_of_its_oxygens_on_Hf": 0.54}, "Nb": {"effective_coordination_number": 4.34, "oxygen_bond_angstrom": 1.879, "share_of_its_oxygens_on_Si": 0.33, "share_of_its_oxygens_on_Hf": 0.33}}, "Si_O_Si_bridges": 42, "oxygens_on_one_Si": 12, "O_O_bonds": 0}, "structure_from_the_learned_potentials": {"cell_angstrom": [10.5, 10.5, 30.0], "elements": "O O Si O Si Si Si O O O O Si O O O O O O O Si O Si O Si O Si Si O O Si O Si O O O O O Si O O Si O Si Si O O Si O O O O Si Si O O O Si O Si O O O O O O O O Si O Si Si O Hf O O Hf O Hf O O Hf O Hf O O O O O Hf Hf O O Hf O O O O Hf O O Hf O O O O O O O Hf Hf O O O O Hf O Hf O Hf Hf O O Hf Hf Hf O O Hf O O Hf O Hf O O O O Hf O Hf O O O O O Ge O O Ge O O Nb Ge O O Ge Nb O Ge O O O O O O O O O Ge", "tags": "0111000110110110100101010110110110111100010001011111101100011000100111012211111112222121122112112121121111221221212222211222112122222111221121211111111111111111111111111", "positions_angstrom": [[1.367, 3.552, 9.257], [9.449, 4.954, 12.469], [6.752, 5.056, 9.811], [5.99, 4.572, 13.632], [2.68, 0.043, 7.462], [1.785, 3.06, 7.761], [7.221, 2.867, 6.146], [4.073, 8.16, 10.9], [9.03, 10.121, 11.146], [1.906, 1.447, 7.694], [6.541, 0.438, 11.699], [5.491, 7.484, 11.416], [5.672, 4.278, 8.849], [5.776, 0.969, 14.408], [6.811, 8.434, 11.32], [3.459, 10.0, 8.808], [1.413, 3.545, 11.832], [0.466, 3.497, 6.836], [2.461, 7.602, 8.788], [0.919, 0.493, 15.276], [6.526, 1.433, 5.745], [1.202, 7.737, 12.573], [8.234, 2.994, 7.498], [7.436, 9.856, 10.848], [9.153, 5.465, 6.768], [6.243, 6.173, 13.879], [0.719, 2.8, 10.575], [6.089, 9.77, 6.979], [0.757, 1.154, 10.715], [5.417, 0.77, 12.855], [8.081, 5.749, 9.086], [0.148, 10.128, 10.856], [4.122, 3.201, 14.846], [5.876, 3.805, 6.359], [2.353, 0.127, 14.674], [0.966, 9.22, 11.938], [5.854, 6.149, 10.586], [2.049, 4.853, 12.545], [10.291, 7.312, 8.081], [7.688, 7.738, 7.556], [4.943, 3.433, 7.669], [8.568, 2.545, 12.86], [8.811, 6.591, 7.889], [9.366, 3.856, 6.616], [3.839, 0.305, 6.314], [2.413, 7.973, 13.595], [5.399, 0.698, 6.711], [1.637, 6.292, 11.865], [7.719, 6.589, 13.369], [8.295, 0.458, 17.171], [0.006, 9.721, 15.754], [9.246, 6.169, 13.522], [8.705, 3.705, 11.73], [5.242, 8.067, 8.769], [7.322, 4.075, 10.983], [1.62, 4.859, 14.14], [3.756, 8.474, 9.34], [8.5, 3.417, 5.226], [6.584, 8.789, 8.146], [4.872, 2.274, 12.472], [10.244, 7.395, 13.202], [1.533, 9.385, 7.165], [3.312, 3.668, 7.459], [7.314, 9.8, 9.195], [2.005, 1.792, 19.509], [0.505, 9.265, 9.558], [5.182, 1.82, 7.901], [9.152, 1.852, 14.197], [9.654, 3.174, 10.544], [4.68, 3.626, 13.363], [1.046, 8.33, 8.344], [3.64, 4.589, 12.58], [8.381, 9.708, 23.239], [4.883, 0.644, 24.767], [1.175, 4.772, 17.269], [2.984, 8.268, 20.562], [4.538, 7.184, 17.67], [8.407, 2.953, 17.226], [8.337, 6.992, 20.839], [4.94, 9.47, 21.166], [10.159, 8.203, 20.558], [10.128, 5.576, 22.958], [1.376, 4.457, 23.243], [3.131, 0.32, 22.955], [3.129, 5.567, 22.949], [2.146, 9.583, 17.343], [10.131, 0.325, 22.947], [6.171, 6.566, 15.419], [9.944, 2.956, 20.64], [6.63, 7.043, 24.34], [1.378, 0.642, 24.768], [4.919, 4.2, 21.094], [6.365, 7.84, 16.869], [1.376, 3.084, 24.718], [2.366, 7.42, 18.761], [8.38, 4.22, 21.085], [4.875, 3.086, 24.722], [8.268, 0.337, 19.477], [3.128, 3.042, 22.761], [1.413, 6.875, 20.949], [6.562, 2.874, 20.688], [8.377, 5.896, 24.774], [9.618, 5.764, 15.064], [3.143, 4.656, 19.318], [1.343, 3.985, 21.109], [6.773, 6.802, 18.763], [10.129, 8.299, 22.761], [6.629, 8.297, 22.757], [8.452, 5.581, 19.299], [10.13, 7.046, 24.346], [4.88, 5.894, 24.763], [8.266, 0.547, 14.571], [10.131, 3.049, 22.76], [4.691, 1.685, 20.739], [3.13, 7.041, 24.336], [3.13, 8.293, 22.752], [10.131, 1.792, 24.341], [6.631, 0.324, 22.95], [6.63, 1.79, 24.345], [3.163, 3.112, 20.656], [8.496, 9.508, 21.061], [8.381, 0.642, 24.767], [1.38, 9.707, 23.239], [3.13, 1.79, 24.346], [1.294, 5.618, 19.35], [3.715, 10.067, 19.094], [8.379, 8.338, 24.713], [5.017, 5.492, 18.964], [4.879, 8.335, 24.711], [8.382, 3.084, 24.715], [4.879, 4.453, 23.242], [6.63, 5.572, 22.951], [8.38, 4.459, 23.245], [4.004, 8.553, 15.656], [8.312, 1.671, 21.029], [4.758, 6.993, 20.482], [1.382, 8.336, 24.712], [4.881, 9.707, 23.239], [4.9, 4.458, 17.235], [6.567, 7.972, 20.632], [1.382, 5.895, 24.769], [10.113, 6.859, 19.018], [6.625, 3.045, 22.764], [9.34, 2.066, 18.829], [9.819, 9.57, 18.788], [3.371, 9.293, 14.199], [9.179, 2.874, 15.455], [6.675, 4.234, 19.234], [4.874, 2.991, 16.392], [8.382, 8.098, 16.779], [6.132, 9.728, 16.407], [2.471, 0.84, 17.935], [6.914, 0.573, 15.704], [1.169, 1.402, 16.638], [3.965, 1.739, 17.274], [3.006, 8.006, 17.108], [0.89, 5.603, 15.711], [6.554, 2.279, 16.459], [9.359, 9.476, 17.037], [5.239, 7.073, 12.966], [10.162, 4.412, 19.347], [6.559, 9.473, 19.253], [0.176, 1.308, 14.078], [4.355, 10.011, 12.92], [1.354, 9.432, 21.032], [8.423, 4.827, 17.413], [1.73, 7.17, 16.138], [6.481, 1.39, 19.193], [5.192, 0.186, 19.81]]}, "structure_after_r2SCAN": {"cell_angstrom": [10.5, 10.5, 30.0], "elements": "O O Si O Si Si Si O O O O Si O O O O O O O Si O Si O Si O Si Si O O Si O Si O O O O O Si O O Si O Si Si O O Si O O O O Si Si O O O Si O Si O O O O O O O O Si O Si Si O Hf O O Hf O Hf O O Hf O Hf O O O O O Hf Hf O O Hf O O O O Hf O O Hf O O O O O O O Hf Hf O O O O Hf O Hf O Hf Hf O O Hf Hf Hf O O Hf O O Hf O Hf O O O O Hf O Hf O O O O O Ge O O Ge O O Nb Ge O O Ge Nb O Ge O O O O O O O O O Ge", "tags": "0111000110110110100101010110110110111100010001011111101100011000100111012211111112222121122112112121121111221221212222211222112122222111221121211111111111111111111111111", "positions_angstrom": [[1.367, 3.552, 9.257], [9.407, 5.001, 12.462], [6.743, 5.076, 9.805], [6.012, 4.662, 13.6], [2.68, 0.043, 7.462], [1.785, 3.06, 7.761], [7.221, 2.867, 6.146], [4.069, 8.182, 10.899], [9.03, 10.142, 11.13], [1.906, 1.447, 7.694], [6.55, 0.511, 11.644], [5.497, 7.523, 11.408], [5.672, 4.278, 8.849], [5.78, 1.118, 14.335], [6.804, 8.486, 11.329], [3.459, 10.0, 8.808], [1.416, 3.579, 11.827], [0.466, 3.497, 6.836], [2.461, 7.602, 8.788], [0.908, 0.562, 15.198], [6.526, 1.433, 5.745], [1.228, 7.77, 12.532], [8.234, 2.994, 7.498], [7.436, 9.896, 10.838], [9.153, 5.465, 6.768], [6.253, 6.261, 13.881], [0.716, 2.824, 10.576], [6.089, 9.77, 6.979], [0.744, 1.18, 10.706], [5.426, 0.877, 12.79], [8.081, 5.749, 9.086], [0.145, 10.152, 10.844], [4.123, 3.325, 14.778], [5.876, 3.805, 6.359], [2.313, 0.156, 14.556], [0.962, 9.259, 11.932], [5.865, 6.185, 10.581], [2.058, 4.909, 12.498], [10.291, 7.312, 8.081], [7.688, 7.738, 7.556], [4.943, 3.433, 7.669], [8.533, 2.575, 12.813], [8.811, 6.591, 7.889], [9.366, 3.856, 6.616], [3.839, 0.305, 6.314], [2.478, 8.004, 13.507], [5.399, 0.698, 6.711], [1.633, 6.332, 11.791], [7.73, 6.695, 13.383], [8.246, 0.634, 17.138], [-0.037, 9.836, 15.74], [9.243, 6.222, 13.511], [8.691, 3.746, 11.709], [5.242, 8.067, 8.769], [7.304, 4.093, 10.969], [1.63, 4.95, 14.088], [3.756, 8.474, 9.34], [8.5, 3.417, 5.226], [6.584, 8.789, 8.146], [4.886, 2.382, 12.395], [10.29, 7.409, 13.196], [1.533, 9.385, 7.165], [3.312, 3.668, 7.459], [7.314, 9.8, 9.195], [1.97, 1.999, 19.396], [0.505, 9.265, 9.558], [5.182, 1.82, 7.901], [9.144, 1.906, 14.144], [9.663, 3.231, 10.537], [4.699, 3.727, 13.297], [1.046, 8.33, 8.344], [3.654, 4.676, 12.505], [8.269, 9.893, 23.195], [4.771, 0.828, 24.723], [1.124, 4.922, 17.237], [2.878, 8.458, 20.51], [4.452, 7.349, 17.631], [8.435, 3.077, 17.136], [8.237, 7.175, 20.79], [4.838, 9.684, 21.118], [10.054, 8.384, 20.512], [10.016, 5.761, 22.914], [1.264, 4.642, 23.199], [3.019, 0.505, 22.911], [3.017, 5.752, 22.905], [2.124, 9.761, 17.233], [10.019, 0.51, 22.903], [6.144, 6.669, 15.414], [9.848, 3.158, 20.599], [6.519, 7.228, 24.296], [1.267, 0.827, 24.724], [4.803, 4.385, 21.069], [6.261, 8.026, 16.808], [1.264, 3.269, 24.674], [2.262, 7.622, 18.705], [8.282, 4.408, 21.037], [4.764, 3.27, 24.678], [8.185, 0.533, 19.439], [3.016, 3.226, 22.717], [1.314, 7.067, 20.895], [6.464, 3.083, 20.646], [8.266, 6.08, 24.73], [9.605, 5.824, 15.056], [3.048, 4.865, 19.291], [1.242, 4.158, 21.067], [6.682, 7.018, 18.706], [10.017, 8.484, 22.717], [6.518, 8.482, 22.713], [8.351, 5.768, 19.237], [10.018, 7.231, 24.302], [4.768, 6.079, 24.719], [8.247, 0.622, 14.561], [10.019, 3.234, 22.716], [4.598, 1.883, 20.68], [3.019, 7.225, 24.292], [3.018, 8.478, 22.708], [10.02, 1.977, 24.297], [6.52, 0.509, 22.906], [6.519, 1.975, 24.301], [3.06, 3.301, 20.607], [8.377, 9.691, 21.018], [8.269, 0.827, 24.723], [1.268, 9.892, 23.195], [3.018, 1.975, 24.302], [1.198, 5.81, 19.291], [3.644, 10.263, 19.02], [8.268, 8.522, 24.669], [4.913, 5.689, 18.918], [4.767, 8.52, 24.667], [8.27, 3.269, 24.671], [4.768, 4.637, 23.198], [6.519, 5.757, 22.907], [8.268, 4.644, 23.201], [3.998, 8.654, 15.597], [8.222, 1.864, 20.986], [4.659, 7.208, 20.432], [1.27, 8.521, 24.668], [4.769, 9.891, 23.195], [4.805, 4.616, 17.204], [6.479, 8.173, 20.58], [1.27, 6.08, 24.725], [10.014, 7.053, 18.967], [6.513, 3.23, 22.72], [9.305, 2.239, 18.803], [9.725, 9.74, 18.758], [3.385, 9.359, 14.117], [9.21, 2.971, 15.367], [6.556, 4.483, 19.242], [4.868, 3.162, 16.334], [8.278, 8.289, 16.733], [6.05, 9.927, 16.389], [2.462, 1.023, 17.844], [6.875, 0.735, 15.665], [1.194, 1.548, 16.498], [3.976, 1.891, 17.194], [2.938, 8.175, 17.045], [0.894, 5.718, 15.652], [6.551, 2.464, 16.389], [9.292, 9.637, 17.004], [5.244, 7.143, 12.962], [10.068, 4.613, 19.309], [6.468, 9.68, 19.207], [0.152, 1.341, 13.983], [4.376, 10.108, 12.864], [1.248, 9.629, 20.987], [8.318, 4.932, 17.38], [1.693, 7.312, 16.062], [6.406, 1.599, 19.151], [5.111, 0.39, 19.758]]}, "run_times": ["melt and quench of 2 cells with the learned potential PET-MAD, 64 runs (169 atoms): 3,325 to 6,371 s each on 4 vCPUs (AMD EPYC, Intel Xeon).", "r²SCAN relaxation, 128 runs (169 atoms): 109 to 1,990 s each on 16 vCPUs (AMD EPYC, Intel Xeon).", "HSE06 single point, 4 runs (169 atoms): 419 to 728 s each on 16 vCPUs (AMD EPYC, Intel Xeon)."]}